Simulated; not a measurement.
{"formula": "LiTl3Te2Se6", "space_group": "C2/m", "property": "refractive index and optical absorption", "method": {"name": "r²SCAN+rVV10 by independent particles, moved to HSE06's gap, without excitons, local fields, phonons or spin–orbit coupling", "program": "dft", "known_error": "In our test on PbTe, whose gap spin–orbit coupling nearly closes, this method falsely made it a solar cell of 28% efficiency."}, "notes": ["If p, d or f levels of Tl and Te form a band edge, spin–orbit coupling mixes them, which can shrink the spread between polarisations.", "The remaining notes are on the crystal's structure and ground state.", "The ground state's two gaps alone don't show whether spin–orbit coupling has inverted the bands.", "With spin–orbit coupling a gap in r²SCAN+rVV10 is usually too narrow, unless the bands are inverted, so it needn't be nearer the real one than the gap without."], "caution": "Some of these results are doubtful; see the notes after them.", "values": {"refractive_index_at_long_wavelengths": 5.08, "electronic_permittivity": 25.8, "refractive_index_at_589_nm": 4.83, "refractive_index_at_589_nm_by_polarisation": {"at 18° from c": 4.43, "along b": 4.83, "at 35° from a": 5.22}, "birefringence_at_long_wavelengths": 0.578, "birefringence_at_589_nm": 0.793, "abbe_number": null, "onset_of_direct_absorption_at_1_per_μm_eV": 0.66, "onset_above_band_gap_eV": 0.3, "onset_of_direct_absorption_at_10_per_μm_eV": 1.07, "direct_absorption_at_589_nm_per_μm": 87, "efficiency_of_an_ideal_solar_cell_0.5_μm_thick_by_direct_absorption_percent": 7.4}, "structure": {"cell": {"a": 7.08, "b": 12.218, "c": 7.776, "beta": 107.12}, "sites": [["Li", "2a", 0, 0, 0], ["Tl", "2d", 0, 0.5, 0.5], ["Tl", "4h", 0, 0.1629, 0.5], ["Te", "4g", 0, 0.3345, 0], ["Se", "4i", 0.2646, 0, 0.8002], ["Se", "8j", 0.2386, 0.1671, 0.2141]], "relaxed_in": "r²SCAN+rVV10", "starting_structure": "a calculated one from the Alexandria database"}, "ground_state": {"method": "r²SCAN+rVV10", "program": "dft", "energy_above_hull_meV_per_atom": 3, "magnetic_order": "none"}, "notes_on_the_results": {"notes": ["Spin–orbit coupling takes much of HSE06's gap, so this spectrum, which lacks it, may be far from the real one.", "Every transition is moved up by 0.13 eV, which makes the least direct gap 0.37 eV, as in HSE06. That is also its band gap.", "The transition across r²SCAN+rVV10's least direct gap, at Γ, is allowed: its Kane energy 2|p|²/m is 1.08 eV, as a mean over polarisations.", "Some polarisation reaches 1 per μm at 0.43 eV, and at 0.87 eV all of them do, a spread of 0.44 eV. The first polarisation lies at 7° from c and the last along b, 90° apart.", "Up to 7 eV, the mean ε₂, smoothed by 0.1 eV, has a peak of 39 at 2.0 eV.", "Light of 589 nm lies above the direct gap, so the index there is the real part of a complex one, which we haven't tested and which can change fast with the wavelength. The mean index doesn't rise from 656 nm to 486, where it is 5.55 and 3.62, so it has no Abbe number.", "Sunlight (AM1.5G) offers 67.3 mA/cm² above the band gap of 0.37 eV, of which a film 500 nm thick on a mirror, with no reflection at its front, absorbs 62.5. With only the radiative loss of a perfect absorber with that gap, a film's efficiency would be 7.4%.", "Spin–orbit coupling, which is left out, narrows the least direct gap by 0.13 eV, and may move the onsets by as much. A solar cell's efficiency could be far from this one.", "Spin–orbit coupling may invert these bands, which would make this spectrum's edge false.", "The onsets share the error of HSE06's gap. In our tests on 27 semiconductors to which it gave under 1 eV, HSE06 missed the measured gap by 0.2 eV on average.", "The remaining notes are on the crystal's structure and ground state.", "In r²SCAN+rVV10, a gap as narrow as this crystal's is often half the real one, or less."]}, "run_times": {"this_property": ["HSE06 single point with band energies, 3 runs (12 atoms, 48 k-points, bands at 5 k-points): 18 s to 1.7 min each on 16 vCPUs, summing to 3.1 min.", "r²SCAN+rVV10 single point with independent-particle optics (12 atoms, 5×5×5 k-mesh, 143 bands, k·p interpolation between the k-points): 28 s on 16 vCPUs (AMD EPYC).", "r²SCAN+rVV10 single point with independent-particle optics (12 atoms, 5×5×5 k-mesh, 1 k-point for the optics, 16 empty bands): 11 s on 16 vCPUs (AMD EPYC).", "Together these used 60 vCPU-minutes."]}}